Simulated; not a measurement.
{"formula": "C5H8O3", "space_group": "C2/c", "property": "refractive index and optical absorption", "method": {"name": "r²SCAN+rVV10 by independent particles, moved to HSE06's gap, without excitons, local fields, phonons or spin–orbit coupling", "program": "dft", "known_error": "In our tests on three crystals of molecules or rare-gas atoms the refractive index was 6 to 9% too high, partly because their relaxed cells are denser than the measured ones."}, "notes": ["Local fields, which are strong in a molecule or a molecular ion, would lower the index most along its bonds, and can halve the birefringence, though they hardly changed a carbonate's.", "The onsets rest on HSE06's gap, which is too narrow in such crystals, and leave out excitons, which lower a real edge and so take back much of that error, or reverse it. In our two tests, that gap lay 0.3 and 0.4 eV above the measured edge of absorption.", "Coordinates of k are in the reciprocal axes of the conventional cell.", "The remaining notes are on the crystal's structure and ground state.", "In a crystal of molecules, the gap in r²SCAN+rVV10 was typically 35 to 45% narrower than by G₀W₀ in our tests."], "values": {"refractive_index_at_long_wavelengths": 1.57, "electronic_permittivity": 2.45, "refractive_index_at_589_nm": 1.58, "refractive_index_at_589_nm_by_polarisation": {"at 35° from c": 1.51, "at 46° from a": 1.57, "along b": 1.65}, "birefringence_at_long_wavelengths": 0.142, "birefringence_at_589_nm": 0.148, "abbe_number": 74, "onset_of_direct_absorption_at_1_per_μm_eV": 8.18, "onset_above_band_gap_eV": 0.19, "onset_of_direct_absorption_at_10_per_μm_eV": 8.31, "direct_absorption_at_589_nm_per_μm": 0, "efficiency_of_an_ideal_solar_cell_0.5_μm_thick_by_direct_absorption_percent": 0.0}, "structure": {"cell": {"a": 11.108, "b": 6.7, "c": 7.154, "beta": 100.94}, "sites": [["C", "4e", 0, 0.0509, 0.25], ["C", "8f", 0.0625, 0.2715, 0.8183], ["C", "8f", 0.1676, 0.351, 0.735], ["H", "8f", 0.0558, 0.3452, 0.9517], ["H", "8f", 0.155, 0.5112, 0.713], ["H", "8f", 0.1711, 0.2792, 0.599], ["H", "8f", 0.2546, 0.3282, 0.8326], ["O", "4e", 0, 0.231, 0.25], ["O", "8f", 0.0827, 0.0605, 0.8644]], "relaxed_in": "r²SCAN+rVV10", "starting_structure": "a measured one from the Crystallography Open Database"}, "ground_state": {"method": "r²SCAN+rVV10", "program": "dft", "energy_above_hull_meV_per_atom": 152, "magnetic_order": "none"}, "notes_on_the_results": {"notes": ["Every transition is moved up by 1.27 eV, which makes the least direct gap 7.98 eV, as in HSE06. That is also its band gap.", "The transition across r²SCAN+rVV10's least direct gap, at the zone-boundary point k = (1, 0, 0), is forbidden or nearly so: its Kane energy 2|p|²/m is under 0.01 eV. The first transition at that point whose mean Kane energy is 1 eV or more lies 0.65 eV higher.", "Some polarisation reaches 1 per μm at 8.14 eV, and at 8.30 eV all of them do, a spread of 0.16 eV. The first polarisation lies along b and the last at 34° from a, 90° apart.", "Up to 15 eV, the mean ε₂, smoothed by 0.1 eV, has peaks of 2.8 at 8.9 eV and 3.4 at 13.5 eV.", "The remaining notes are on the crystal's structure and ground state.", "Its volume ends 6% smaller than in the measured structure from which it began. The calculation leaves out thermal and zero-point expansion.", "Another structure of this formula, a measured one (COD 2238479) in space group P2_1/c, made of separate C₅H₈O₃ molecules whose atoms are bonded differently, lies 18 meV per atom below the crystal."]}, "run_times": {"this_property": ["HSE06 single point with band energies (32 atoms, 3×3×3 k-mesh, bands at 5 k-points): 13 s on 16 vCPUs (Intel Xeon).", "r²SCAN+rVV10 single point with independent-particle optics (32 atoms, 72 k-points, 36-point k-mesh for the optics, 124 bands, k·p interpolation between the k-points): 41 s on 16 vCPUs (Intel Xeon).", "r²SCAN+rVV10 single point with independent-particle optics (32 atoms, 72 k-points, 1 k-point for the optics, 56 empty bands): 13 s on 16 vCPUs (AMD EPYC).", "Together these used 18 vCPU-minutes."]}}